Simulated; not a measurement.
{"series": "Responses to fields and strains: Fluorite oxides with 4 Sc on cation sites and 2 Mo on cation sites, in a cell of 32 formula units, stress-free", "what_changes": "the host", "about": "These values are gathered from the members' own records, and the series may have further members that aren't given here. A pair of members is compared in the methods that have both. The methods disagree on it if two put it in opposite orders, each by more than any stated margin, and it's otherwise too close to tell if one is within that margin. Signs are counted likewise. A percentage is null where the mean size is within the margin. Agreement between methods doesn't show that they're right.", "quantities": [{"quantity": "the polar phase's mean static permittivity", "methods_and_checks": ["DFT, for one domain at 0 K, from structures that the learned potential PET-MAD proposed. Each functional has its own relaxations. Against measurements, the static permittivity of stress-free cells in r²SCAN+rVV10 had errors of −31 to +145% (8 values) in HfO2 and its alloys and −11 to +27% (6 values) in ZrO2 and its alloys."], "members": [{"member": "Hf0.5Zr0.5O2", "r²SCAN+rVV10": 24.5, "r²SCAN": 25.5, "PBEsol": 26.0, "LDA": 24.4, "HSE06": 25.1}, {"member": "HfO2", "r²SCAN+rVV10": 22.7, "r²SCAN": 23.5, "PBEsol": 24.3, "LDA": 22.9, "HSE06": 22.9}, {"member": "ZrO2", "r²SCAN+rVV10": 26.5, "r²SCAN": 27.9, "PBEsol": 28.0, "LDA": 26.0, "HSE06": 26.9}], "agreement": {"margin": 0.3, "all methods": {"on_each_member's_sign": {"agree": 3, "disagree": 0}, "on_each_pair's_order": {"agree": 3, "disagree": 0}}, "r²SCAN against r²SCAN+rVV10": {"on_each_member's_sign": {"agree": 3, "disagree": 0}, "on_each_pair's_order": {"agree": 3, "disagree": 0}, "mean_difference": 1.07, "mean_absolute_difference_as_percent_of_the_mean_size": 4.3, "mean_absolute_difference_in_changes_between_members_as_percent_of_their_mean_size": 15.8}, "PBEsol against r²SCAN+rVV10": {"on_each_member's_sign": {"agree": 3, "disagree": 0}, "on_each_pair's_order": {"agree": 3, "disagree": 0}, "mean_difference": 1.53, "mean_absolute_difference_as_percent_of_the_mean_size": 6.2, "mean_absolute_difference_in_changes_between_members_as_percent_of_their_mean_size": 2.6}, "LDA against r²SCAN+rVV10": {"on_each_member's_sign": {"agree": 3, "disagree": 0}, "on_each_pair's_order": {"agree": 3, "disagree": 0}, "mean_difference": -0.133, "mean_absolute_difference_as_percent_of_the_mean_size": 1.1, "mean_absolute_difference_in_changes_between_members_as_percent_of_their_mean_size": 18.4}, "HSE06 against r²SCAN+rVV10": {"on_each_member's_sign": {"agree": 3, "disagree": 0}, "on_each_pair's_order": {"agree": 3, "disagree": 0}, "mean_difference": 0.4, "mean_absolute_difference_as_percent_of_the_mean_size": 1.6, "mean_absolute_difference_in_changes_between_members_as_percent_of_their_mean_size": 10.5}}}, {"quantity": "the polar phase's e33, in C/m²", "methods_and_checks": ["DFT, for one domain at 0 K, from structures that the learned potential PET-MAD proposed. Each functional has its own relaxations. Signs are for an axis along the polarisation, as counted from the fluorite structure. This quantity wasn't checked against measurements in HfO2 or ZrO2."], "members": [{"member": "Hf0.5Zr0.5O2", "r²SCAN+rVV10": -1.8, "r²SCAN": -1.8, "PBEsol": -1.71, "LDA": -1.83, "HSE06": -2.04}, {"member": "HfO2", "r²SCAN+rVV10": -1.62, "r²SCAN": -1.6, "PBEsol": -1.57, "LDA": -1.65, "HSE06": -1.75}, {"member": "ZrO2", "r²SCAN+rVV10": -2.0, "r²SCAN": -2.1, "PBEsol": -1.88, "LDA": -2.0, "HSE06": -1.97}], "agreement": {"margin": 0.015, "all methods": {"on_each_member's_sign": {"agree": 3, "disagree": 0}, "on_each_pair's_order": {"agree": 2, "disagree": 1}}, "r²SCAN against r²SCAN+rVV10": {"on_each_member's_sign": {"agree": 3, "disagree": 0}, "on_each_pair's_order": {"agree": 3, "disagree": 0}, "mean_difference": -0.0267, "mean_absolute_difference_as_percent_of_the_mean_size": 2.2, "mean_absolute_difference_in_changes_between_members_as_percent_of_their_mean_size": 31.6}, "PBEsol against r²SCAN+rVV10": {"on_each_member's_sign": {"agree": 3, "disagree": 0}, "on_each_pair's_order": {"agree": 3, "disagree": 0}, "mean_difference": 0.0867, "mean_absolute_difference_as_percent_of_the_mean_size": 4.8, "mean_absolute_difference_in_changes_between_members_as_percent_of_their_mean_size": 18.4}, "LDA against r²SCAN+rVV10": {"on_each_member's_sign": {"agree": 3, "disagree": 0}, "on_each_pair's_order": {"agree": 3, "disagree": 0}, "mean_difference": -0.02, "mean_absolute_difference_as_percent_of_the_mean_size": 1.1, "mean_absolute_difference_in_changes_between_members_as_percent_of_their_mean_size": 7.9}, "HSE06 against r²SCAN+rVV10": {"on_each_member's_sign": {"agree": 3, "disagree": 0}, "on_each_pair's_order": {"agree": 2, "disagree": 1}, "mean_difference": -0.113, "mean_absolute_difference_as_percent_of_the_mean_size": 7.4, "mean_absolute_difference_in_changes_between_members_as_percent_of_their_mean_size": 71.1}}}, {"quantity": "the polar phase's d33 with its plane clamped, in pm/V", "methods_and_checks": ["DFT, for one domain at 0 K, from structures that the learned potential PET-MAD proposed. Each functional has its own relaxations. Signs are for an axis along the polarisation, as counted from the fluorite structure. This quantity wasn't checked against measurements in HfO2 or ZrO2."], "members": [{"member": "Hf0.5Zr0.5O2", "r²SCAN+rVV10": -4.93, "r²SCAN": -5.01, "PBEsol": -4.86, "LDA": -4.99, "HSE06": -5.89}, {"member": "HfO2", "r²SCAN+rVV10": -4.25, "r²SCAN": -4.22, "PBEsol": -4.31, "LDA": -4.32, "HSE06": -4.71}, {"member": "ZrO2", "note": "Its own record lists a doubt. The polar phase's softest strain has a modulus of 71 GPa in r²SCAN+rVV10, 59 GPa in r²SCAN, 67 GPa in PBEsol, 80 GPa in LDA and 43 GPa in HSE06, so the constants d that involve it are uncertain.", "r²SCAN+rVV10": -5.64, "r²SCAN": -6.08, "PBEsol": -5.46, "LDA": -5.61, "HSE06": -5.81}], "agreement": {"margin": 0.05, "all methods": {"on_each_member's_sign": {"agree": 3, "disagree": 0}, "on_each_pair's_order": {"agree": 2, "disagree": 1}}, "r²SCAN against r²SCAN+rVV10": {"on_each_member's_sign": {"agree": 3, "disagree": 0}, "on_each_pair's_order": {"agree": 3, "disagree": 0}, "mean_difference": -0.163, "mean_absolute_difference_as_percent_of_the_mean_size": 3.7, "mean_absolute_difference_in_changes_between_members_as_percent_of_their_mean_size": 33.8}, "PBEsol against r²SCAN+rVV10": {"on_each_member's_sign": {"agree": 3, "disagree": 0}, "on_each_pair's_order": {"agree": 3, "disagree": 0}, "mean_difference": 0.0633, "mean_absolute_difference_as_percent_of_the_mean_size": 2.1, "mean_absolute_difference_in_changes_between_members_as_percent_of_their_mean_size": 17.3}, "LDA against r²SCAN+rVV10": {"on_each_member's_sign": {"agree": 3, "disagree": 0}, "on_each_pair's_order": {"agree": 3, "disagree": 0}, "mean_difference": -0.0333, "mean_absolute_difference_as_percent_of_the_mean_size": 1.1, "mean_absolute_difference_in_changes_between_members_as_percent_of_their_mean_size": 7.2}, "HSE06 against r²SCAN+rVV10": {"on_each_member's_sign": {"agree": 3, "disagree": 0}, "on_each_pair's_order": {"agree": 2, "disagree": 1}, "mean_difference": -0.53, "mean_absolute_difference_as_percent_of_the_mean_size": 10.7, "mean_absolute_difference_in_changes_between_members_as_percent_of_their_mean_size": 56.8}}}, {"quantity": "the tetragonal phase's mean static permittivity", "methods_and_checks": ["DFT, for one domain at 0 K, from structures that the learned potential PET-MAD proposed. Each functional has its own relaxations. Against measurements, the static permittivity of stress-free cells in r²SCAN+rVV10 had errors of −31 to +145% (8 values) in HfO2 and its alloys and −11 to +27% (6 values) in ZrO2 and its alloys."], "members": [{"member": "Hf0.5Zr0.5O2", "note": "In PBEsol and HSE06 the tetragonal cell has distorted with the cell's own period, and only 58 to 62% of the Hf and Zr that could have eight bonds keep them. That can halve its permittivity. The other methods are in a less distorted form.", "r²SCAN+rVV10": 41.6, "r²SCAN": 49.5, "PBEsol": 40.7, "LDA": 36.3, "HSE06": 39.1}, {"member": "HfO2", "note": "In every method the tetragonal cell has distorted with the cell's own period, and only 42 to 46% of the Hf and Zr that could have eight bonds keep them. That can halve its permittivity.", "r²SCAN+rVV10": 31.7, "r²SCAN": 32.9, "PBEsol": 33.0, "LDA": 31.6, "HSE06": 31.1}, {"member": "ZrO2", "r²SCAN+rVV10": 36.9, "r²SCAN": 40.7, "PBEsol": 39.5, "LDA": 33.7, "HSE06": 38.6}], "agreement": {"margin": 0.4, "all methods": {"on_each_member's_sign": {"agree": 3, "disagree": 0}, "on_each_pair's_order": {"agree": 3, "disagree": 0}}, "r²SCAN against r²SCAN+rVV10": {"on_each_member's_sign": {"agree": 3, "disagree": 0}, "on_each_pair's_order": {"agree": 3, "disagree": 0}, "mean_difference": 4.3, "mean_absolute_difference_as_percent_of_the_mean_size": 11.7, "mean_absolute_difference_in_changes_between_members_as_percent_of_their_mean_size": 67.7}, "PBEsol against r²SCAN+rVV10": {"on_each_member's_sign": {"agree": 3, "disagree": 0}, "on_each_pair's_order": {"agree": 3, "disagree": 0}, "mean_difference": 1.0, "mean_absolute_difference_as_percent_of_the_mean_size": 4.4, "mean_absolute_difference_in_changes_between_members_as_percent_of_their_mean_size": 35.4}, "LDA against r²SCAN+rVV10": {"on_each_member's_sign": {"agree": 3, "disagree": 0}, "on_each_pair's_order": {"agree": 3, "disagree": 0}, "mean_difference": -2.87, "mean_absolute_difference_as_percent_of_the_mean_size": 7.8, "mean_absolute_difference_in_changes_between_members_as_percent_of_their_mean_size": 52.5}, "HSE06 against r²SCAN+rVV10": {"on_each_member's_sign": {"agree": 3, "disagree": 0}, "on_each_pair's_order": {"agree": 3, "disagree": 0}, "mean_difference": -0.467, "mean_absolute_difference_as_percent_of_the_mean_size": 4.4, "mean_absolute_difference_in_changes_between_members_as_percent_of_their_mean_size": 42.4}}}, {"quantity": "the monoclinic phase's mean static permittivity", "methods_and_checks": ["DFT, for one domain at 0 K, from structures that the learned potential PET-MAD proposed. Each functional has its own relaxations. Against measurements, the static permittivity of stress-free cells in r²SCAN+rVV10 had errors of −31 to +145% (8 values) in HfO2 and its alloys and −11 to +27% (6 values) in ZrO2 and its alloys."], "members": [{"member": "Hf0.5Zr0.5O2", "r²SCAN+rVV10": 20.0, "r²SCAN": 20.4, "PBEsol": 21.1, "LDA": 19.9, "HSE06": 19.8}, {"member": "HfO2", "r²SCAN+rVV10": 18.9, "r²SCAN": 19.4, "PBEsol": 20.0, "LDA": 19.1, "HSE06": 18.8}, {"member": "ZrO2", "r²SCAN+rVV10": 21.2, "r²SCAN": 21.6, "PBEsol": 22.2, "LDA": 20.9, "HSE06": 20.9}], "agreement": {"margin": 0.2, "all methods": {"on_each_member's_sign": {"agree": 3, "disagree": 0}, "on_each_pair's_order": {"agree": 3, "disagree": 0}}, "r²SCAN against r²SCAN+rVV10": {"on_each_member's_sign": {"agree": 3, "disagree": 0}, "on_each_pair's_order": {"agree": 3, "disagree": 0}, "mean_difference": 0.433, "mean_absolute_difference_as_percent_of_the_mean_size": 2.2, "mean_absolute_difference_in_changes_between_members_as_percent_of_their_mean_size": 4.3}, "PBEsol against r²SCAN+rVV10": {"on_each_member's_sign": {"agree": 3, "disagree": 0}, "on_each_pair's_order": {"agree": 3, "disagree": 0}, "mean_difference": 1.07, "mean_absolute_difference_as_percent_of_the_mean_size": 5.3, "mean_absolute_difference_in_changes_between_members_as_percent_of_their_mean_size": 4.3}, "LDA against r²SCAN+rVV10": {"on_each_member's_sign": {"agree": 3, "disagree": 0}, "on_each_pair's_order": {"agree": 3, "disagree": 0}, "mean_difference": -0.0667, "mean_absolute_difference_as_percent_of_the_mean_size": 1.0, "mean_absolute_difference_in_changes_between_members_as_percent_of_their_mean_size": 21.7}, "HSE06 against r²SCAN+rVV10": {"on_each_member's_sign": {"agree": 3, "disagree": 0}, "on_each_pair's_order": {"agree": 3, "disagree": 0}, "mean_difference": -0.2, "mean_absolute_difference_as_percent_of_the_mean_size": 1.0, "mean_absolute_difference_in_changes_between_members_as_percent_of_their_mean_size": 8.7}}}]}